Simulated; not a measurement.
{"formula": "Rb2Th(SH)2S2", "space_group": "C2/m", "property": "Bader charges", "method": {"name": "r²SCAN+rVV10, with Bader's analysis of the density", "program": "our DFT code", "known_error": "In our tests on over 100 crystals, our DFT code's and VASP's mean charges of an element differed by 0.01 e in the median, and by about 0.3 e at most, in perchlorates, where our DFT code's match a calculation with all the electrons."}, "notes": ["Sites are numbered by element in the order of the structure's list, and are given only where an element's atoms differ by 0.05 e or more.", "A Bader charge is not an oxidation state: in a salt it's usually smaller, and in an alloy it also counts how the atoms share the space.", "Our own script averages the atoms' charges, and gives any maximum of the density on a bond between two like atoms of a non-metal or metalloid to those atoms.", "The values leave out spin–orbit coupling.", "The remaining notes are on the crystal's structure and ground state.", "The gap in r²SCAN+rVV10 is typically 20 to 30% too narrow, by our tests."], "values": {"mean_charges_e": {"Rb": 0.82, "Th": 2.39, "H": -0.04, "S": -0.99}, "charges_of_unlike_sites_e": {"S1": -0.68, "S2": -1.29}, "mean_basin_volumes_Å3": {"Rb": 27.9, "Th": 21.3, "H": 7.5, "S": 34.4}}, "structure": {"cell": {"a": 15.443, "b": 4.105, "c": 7.718, "beta": 110}, "sites": [["Rb", "4i", 0.1344, 0, 0.5791], ["Th", "2a", 0, 0, 0], ["H", "4i", 0.2285, 0, 0.0546], ["S", "4i", 0.1956, 0, 0.1953], ["S", "4i", 0.4859, 0, 0.2309]], "relaxed_in": "r²SCAN+rVV10", "starting_structure": "a calculated one from the Alexandria database"}, "ground_state": {"method": "r²SCAN+rVV10", "program": "our DFT code", "energy_above_hull_meV_per_atom": 70, "magnetic_order": "none"}, "run_times": {"this_property": ["Our DFT code, r²SCAN+rVV10 single point with Bader charges (9 atoms, 200 k-points): 12 s on 16 vCPUs (Intel Xeon)."]}}